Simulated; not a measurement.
{"step": "PF* → F* + P*", "face": "NiAl(110)", "about": "Part of a network of reactions for the thermal atomic layer deposition of NiAl on itself. The slab was cut from the crystal at rev-vdW-DF2's lattice (a = 2.881 Å), and is 6.2 Å thick, with its lowest 50% of atoms held and Al and Ni outermost. In rev-vdW-DF2 it had the lowest surface energy of 8 endings of 5 low-index faces that aren't polar, each in its smallest cell, at chemical potentials midway between those of the film's equilibria with its two neighbouring solids. In rev-vdW-DF2's tests of this slab with Cl, CO and an adatom, a finer k-mesh than the energies' moved an energy of adsorption by up to 0.02 eV (1.2%), a wider cell (where the site was the same) by 0.01 eV (1.1%), and more held layers by 0.04 eV (2.9%), where the percentages are of those energies' mean size.", "method": "Plane-wave PAW DFT in our DFT code. rev-vdW-DF2 made the structures and vibrations, from starts that learned potentials proposed, and r²SCAN+rVV10, optB88-vdW and RPBE are single points on those structures. optB88-vdW is close kin to rev-vdW-DF2, so their agreement shows little, and RPBE has no dispersion, so it binds large fragments too weakly. A star marks what is adsorbed. Each fragment is alone in its cell on a clean face, where a film that grows is crowded and rough. Energies are electronic, with no zero-point energy unless they say so. The slab is Al32Ni32, with its lowest 32 atoms held, in a cell of 0.94 nm² by 22.5 Å, with a dipole correction. Its k-mesh is 2×2 shifted for structures and 3×3 for energies, which are extrapolated from a Gaussian smearing of 0.2 eV. Each energy had a search for lower electronic states. rev-vdW-DF2's also tested for a magnet, and the other methods have spin only where it found one. Wavenumbers are with the slab held still, so by the reduced mass the stretch of a bond to one of its atoms is too low, by up to about half where that atom is much the lighter. Reactants and products are each at their lowest found, and apart, from runs that aren't among those timed here. Atoms count as bonded within 1.22 times the sum of their covalent radii plus 0.1 Å, and hollows of different stacking aren't told apart.", "search": "The learned potential PET-MAD began 18 scans and 40 guesses with the bonds half made, and refined the lowest, which it also tried at 24 other places. Another learned potential climbed from 32 copies of the lowest tops. DFT tried 1 of the lowest paths, and a lower one may exist. Moves between sites and conformers are taken to be faster than the step. One calculator jumped between all these structures, which is the likely cause of any warning on its trajectory's energy.", "known_errors": ["Against 15 barriers of small molecules on Ru, Rh, Ir and NiAl, derived from measurements (three are those of functionals that match molecular beams, one of them RPBE), the mean absolute error was 0.41 eV (46% of the mean size) in rev-vdW-DF2, 0.50 (55%) in r²SCAN+rVV10, 0.35 (39%) in optB88-vdW and 0.16 (18%) in RPBE. On average rev-vdW-DF2 put the 7 from the gas 0.56 eV (77%) too low, the 5 splittings on the surface 0.29 eV (31%) too low and the 3 recombinations 0.28 eV (22%) too high. In rev-vdW-DF2, 29 differences between them of over 0.2 eV (0.87 on average) were 58% off, and 86% had the right sign. So rev-vdW-DF2 missed our pass mark (0.2 eV and 25%, with differences under 50% off and 85% right in sign). RPBE met it. Trends between faces are barely tested. No measured case had a halogen, a precursor or a large ligand, or was on Mo or a silicide.", "A random 162 steps were searched again on PET-MAD alone, about three times as hard and from another seed. In rev-vdW-DF2 its top was over 0.1 eV lower (about 14% of a typical barrier) in 24, and that much higher in 11. Only 10 of the lower ones were converged saddles that lead to the products, and those were at most 0.5 eV lower.", "As a test of the program alone, VASP made r²SCAN+rVV10 single points on the same structures for 1099 steps of smaller fragments without spin. Its barriers differed from our DFT code's by a mean 0.004 eV (0.6% of their mean size), and by at most 0.03."], "outcome": "The top is a saddle that was converged on DFT's forces, with a negative curvature along its mode. DFT relaxations from its two sides gave the structures before and after it. Those could stop at 0.05 eV/Å, so either may be a shelf and no true minimum. The saddle's mode hardly changes the reacting F–P distance, so it's mainly another motion, such as a turn, a slide or an approach to the slab.", "top_above_the_reactants_eV": {"rev-vdW-DF2": 0.53, "r²SCAN+rVV10": 0.65, "optB88-vdW": 0.53, "RPBE": 0.48, "range": "0.17 eV, 31% of their mean size (0.12 eV without RPBE)"}, "reaction_energy_eV": {"rev-vdW-DF2": -0.68, "r²SCAN+rVV10": -0.6, "optB88-vdW": -0.79, "RPBE": -0.66, "range": "0.19 eV, 28% of their mean size (0.19 eV without RPBE)", "signs": "agree"}, "rates": {"about": "By transition-state theory, at kT/h over the highest in free energy of the top and the two sides, with no tunnelling, diffusion or count of equivalent paths. Where two fragments meet, a constant is per site, and is to be multiplied by both coverages. The adsorbate's atoms vibrate harmonically on a rigid slab, with imaginary modes and those under 50 cm⁻¹ raised to that, which understates the entropy of what is loosely bound.", "°C": [200, 300, 400], "forward": {"rev-vdW-DF2_zero_point_change_to_the_top_eV": -0.03, "rev-vdW-DF2_prefactor_over_the_top_at_300_°C_per_s": "5.6e+12", "log10_rate_constant_per_s": {"rev-vdW-DF2": [7.3, 8.3, 9.0], "r²SCAN+rVV10": [6.0, 7.2, 8.1], "optB88-vdW": [7.4, 8.4, 9.0], "RPBE": [7.9, 8.8, 9.4], "range": [1.9, 1.6, 1.3], "range_without_RPBE": [1.4, 1.2, 0.9]}}, "backward": {"rev-vdW-DF2_zero_point_change_to_the_top_eV": -0.01, "rev-vdW-DF2_prefactor_over_the_top_at_300_°C_per_s": "2.3e+12", "log10_rate_constant_per_s": {"rev-vdW-DF2": [-0.5, 1.8, 3.4], "r²SCAN+rVV10": [-0.9, 1.4, 3.0], "optB88-vdW": [-1.6, 0.8, 2.6], "RPBE": [0.2, 2.4, 3.9], "range": [1.8, 1.6, 1.3], "range_without_RPBE": [1.1, 1.0, 0.8]}}}, "in_rev-vdW-DF2": {"apart": {"PF*": "P to 2 Al and 2 Ni", "F*": "F to 1 Al", "P*": "P to 2 Al and 2 Ni"}, "along_the_path": {"before": {"eV_against_the_top_on_the_structures_mesh": -0.49, "parting_F1–P2_Å": 1.62, "bonded": "P to 2 Al and 2 Ni"}, "top": {"eV_against_the_top_on_the_structures_mesh": 0.0, "parting_F1–P2_Å": 1.69, "bonded": "P to 2 Al and 2 Ni"}, "after": {"eV_against_the_top_on_the_structures_mesh": -0.97, "parting_F1–P2_Å": 3.16, "bonded": "F to 1 Al; P to 2 Al and 2 Ni"}}, "at_the_top": {"bonds_to_the_slab_Å": {"P2–Ni(s)": [2.19, 2.19], "P2–Al(s)": [2.67, 2.71]}, "own_bonds_Å": {"F1–P2": 1.69}, "bader_charge_e": -0.59, "bader_charges_e": {"F1": -0.8, "P2": 0.21}, "work_function_eV": {"clean": 4.89, "with_it": 5.17}, "d_band_centre_of_the_bonded_atoms_when_clean_eV": -1.53, "largest_move_of_a_slab_atom_Å": 0.14, "wavenumbers_cm-1": "73i 102 148 240 251 601", "structure_Å": "F1 0.00 0.00 2.54; P2 1.17 -0.78 1.60; Al(s) -0.55 0.44 -0.03; Al(s) 2.93 -2.02 -0.04; Ni(s) 2.02 0.39 -0.05; Ni(s) 0.36 -1.97 -0.05"}}, "run_times": ["a search for a fragment's poses with the learned potential PET-MAD (66 atoms): 170 s on 16 vCPUs (AMD EPYC).", "a search for a step's saddles with the learned potential PET-MAD (66 atoms): 1,352 s on 16 vCPUs (AMD EPYC).", "rev-vdW-DF2 search for a saddle and its ends in our DFT code, with the learned potential PET-MAD choosing the steps (66 atoms): 968 s on 16 vCPUs (AMD EPYC).", "rev-vdW-DF2 relaxation of a slab in our DFT code (64 atoms): 23 s on 16 vCPUs (AMD EPYC).", "rev-vdW-DF2 single point on a slab in our DFT code, with a search for lower electronic states, 3 runs (64 to 66 atoms): 11 to 210 s each on 16 vCPUs (AMD EPYC).", "r²SCAN+rVV10 single point on a slab in our DFT code, with a search for lower electronic states, 2 runs (64 to 66 atoms): 71 to 112 s each on 16 vCPUs (AMD EPYC).", "optB88-vdW single point on a slab in our DFT code, with a search for lower electronic states, 2 runs (64 to 66 atoms): 18 to 47 s each on 16 vCPUs (AMD EPYC).", "RPBE single point on a slab in our DFT code, with a search for lower electronic states, 2 runs (64 to 66 atoms): 17 to 30 s each on 16 vCPUs (AMD EPYC).", "searches for saddles and their ends with a learned potential, and not DFT (66 atoms): 10 s on one shared H100.", "rev-vdW-DF2 force constants of an adsorbate by finite differences in our DFT code (66 atoms): 152 s on 16 vCPUs (AMD EPYC)."]}